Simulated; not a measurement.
{"formula": "Rb2KCd2Cl7", "space_group": "I4/mmm", "property": "orbital make-up of the electronic states", "method": {"name": "r²SCAN+rVV10, with Löwdin's projections of the states", "program": "our DFT code", "known_error": "In our tests on 61 crystals, our DFT code and VASP agreed within 0.05 eV on a centre and 1 point on a share nine times in ten, but another choice of orbitals often changes a share by 10 to 60% of itself, and typically moves a centre by 0.1 eV, or by 0.3 for an early metal's d and 0.7 for a metal's p."}, "notes": ["Our DFT code projects the states on free atoms' orbitals, made orthogonal by Löwdin's method, and our own script averages over energy, so counts and shares are approximate.", "A shell's centre is the mean energy of the middle 80% of its filled states, over all its element's atoms, and its marks are the means around their 10% and 90% points. Its count includes its share of the bonds, so a formally empty shell has one too.", "In our tests against measurement (in arXiv:1505.05245 and arXiv:2007.11150), r²SCAN put the d states of Zn and Cd 1.6 to 3.2 eV too high.", "Energies are from the valence-band top, and states are counted down to −17 eV. A shell may have gaps between its marks, so its centre is a mean and needn't be a level. Weight in a distant band can pull a mark far out, and the centre too.", "The shares of the highest filled and the lowest empty state are means over any states that are degenerate with them. Those within 0.3 eV can differ, since a flatter band nearby can outweigh that state.", "These states are calculated without spin–orbit coupling, which would split Rb 4p.", "The remaining notes are on the crystal's structure and ground state.", "The gap of a halide in r²SCAN+rVV10 is typically 25 to 35% too narrow, by our tests."], "caution": "Some of these results are doubtful; see the notes after them.", "values": {"filled_shells": {"Rb 4p": {"electrons_per_atom": 6.0, "centre_eV": -8.84, "lower_mark_eV": -8.9, "upper_mark_eV": -8.8}, "K 3p": {"electrons_per_atom": 6.0, "centre_eV": -11.81, "lower_mark_eV": -11.9, "upper_mark_eV": -11.8}, "Cd 4d": {"electrons_per_atom": 10.0, "centre_eV": -6.64, "lower_mark_eV": -7.0, "upper_mark_eV": -5.9}, "Cl 3p": {"electrons_per_atom": 5.7, "centre_eV": -1.26, "lower_mark_eV": -3.1, "upper_mark_eV": -0.4}}, "shares_within_0.3_eV_of_the_valence_band_top_percent": {"Cl 3p": 94, "Cd 4d": 5, "the rest": 1}, "shares_within_0.3_eV_of_the_conduction_band_bottom_percent": {"Cl 3p": 11, "the rest": 89}, "shares_of_the_highest_filled_state_percent": {"Cl 3p": 89, "Cd 4d": 10, "the rest": 1}, "shares_of_the_lowest_empty_state_percent": {"Cl 3p": 9, "the rest": 91}}, "structure": {"cell": {"a": 5.167, "c": 26.185}, "sites": [["Rb", "4e", 0, 0, 0.1794], ["K", "2a", 0, 0, 0], ["Cd", "4e", 0, 0, 0.3999], ["Cl", "2b", 0, 0, 0.5], ["Cl", "4e", 0, 0, 0.3023], ["Cl", "8g", 0, 0.5, 0.0936]], "relaxed_in": "r²SCAN+rVV10", "starting_structure": "a calculated one from the Alexandria database"}, "ground_state": {"method": "r²SCAN+rVV10", "program": "our DFT code", "energy_above_hull_meV_per_atom": 34, "magnetic_order": "none"}, "notes_on_the_results": {"notes": ["The highest energy at which Rb 4p holds most of the states is −8.77 eV, and the next band begins 1.55 eV above that. The highest energy at which K 3p holds most of the states is −11.77 eV, and the next band begins 2.85 eV above that.", "The rest of the states lies in shells that aren't named, such as most elements' outer s, or in no orbital, as between the atoms. At the conduction-band bottom it is so large that the named shells are a poor description. Most metals' empty p shells aren't projected on, so their neighbours' counts and shares take in part of that weight."]}, "run_times": {"this_property": ["Our DFT code, r²SCAN+rVV10 single point with density of states (12 atoms, 5×5×5 k-mesh, 11×11×11 k-mesh for the density of states): 29 s on 16 vCPUs (Intel Xeon)."]}}